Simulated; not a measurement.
{"property": "binding of a point defect to a dislocation", "host": "SiC", "host_structure": "4H", "dislocation": "basal 90° Shockley partial", "burgers_vector": "1/3⟨1-100⟩, 1.78 Å long", "line": "⟨11-20⟩", "glide_plane": "(0001)", "core": "C core", "form": "glide set, with the single-period reconstruction, which in r²SCAN lies 0.08 eV/Å above the lowest form found", "defect": "interstitial Al", "series": ["Interstitials at the basal 90° Shockley partial (C core; single period) in 4H-SiC, by defect", "Interstitial Al at the dislocations of 4H-SiC, by dislocation"], "definition": "The defect's energy in the perfect crystal less that at its best place found at the core, each over the same cell without it, so that a positive value means attraction. The defect is defined by the atoms added and removed, and may take any shape. The main value has the Fermi level at the middle of each method's own gap, and on each side the charge that HSE06 makes stable there, among those found. The cores' own bands keep their filling.", "cell": "A periodic cell of 896 atoms, 12.3 Å long along the line, has two straight dislocations of opposite sign, joined by a ribbon of single Shockley stacking fault. Each lies 19 Å from the nearest other, and the cell was strained to cancel its mean stress, except along the line. The two cores are chemically unlike. One dislocation takes the defect.", "method": "Plane-wave PAW DFT in our DFT code, at 0 K, with no vibrations or spin–orbit coupling. Every run has a cutoff of 330 eV (the middle of its fade, and below the program's default for many elements) and Gaussian smearing of 0.01 eV. r²SCAN relaxed the structures, at its own lattice. The values in HSE06 and a dielectric-dependent r²SCAN hybrid (15.1% exact exchange, which is 1/ε∞ in r²SCAN) are single points on those. Each supercell's energy follows our DFT code's search for lower electronic states, magnetic ones included. The reference is a perfect supercell of 896 atoms with the same length along the line. Forces are under 0.02 eV/Å, at the k-point (¼, ¼, ¼). Charged cells have Kumagai and Oba's correction, with r²SCAN's static permittivity (a mean of 10.0), and the two cells are aligned by the potential at the atoms farthest from the cores. A charge counts only where our own test finds its carriers bound to the defect, and not spread through the cell or along a core. A carrier that only a hybrid's own relaxation would trap is missed.", "search": "At the core the learned potential PET-MAD made 96 relaxations, from unlike hollows and other places and from random leaps. At each charge of the main search another learned potential relaxed 76 starts. In 296 more in all, the interstitial had changed places with a near atom. DFT relaxed 37 structures: the lowest of those, and at other charges its own lowest and some with a bond opened. The perfect crystal was searched likewise, with 24 in DFT.", "known_errors": "This kind of calculation missed its small check against measurements. In Si, r²SCAN binds neutral O 44% and neutral B 90% more strongly than measured, and neutral Au 53% more weakly, though measurements average over sites. A weaker check of sites, mostly against images of nitride alloys, passed with 9 of 10: in eight cases in GaN, AlN and diamond (four from one experiment) r²SCAN puts the solute on the observed side of the core, as its size alone would, and in GaN it picks the dislocation that gathers more Al, but not the one that gathers more Mg. Binding energies in other hosts, and the charge levels, are unchecked. In 15 repeats, a cell with 1.8 times the atoms changed r²SCAN's binding by 0.025 eV (3%) on average, and by up to 0.08 eV (20%) for a charged dopant in GaAs. In 5, a longer line changed it by 0.016 eV (1%) on average. In 29 random cases, two searches from different seeds, one twice as wide and neither with exchanges of atoms, gave main values within 0.05 eV in 25. For a vacancy and an interstitial in SiC they differed by 0.6 and 0.7 eV (19 and 66%). In 6 cases the energy at some charge differed by over 0.1 eV, so the other charges and the levels are less sure. On 67 bindings in 14 semiconductors, r²SCAN in VASP differed by 0.024 eV (2%) on average, and at most by 0.18 eV (43%), for Cu in InP. That leaves out five in which VASP ended in another spin state, and those in which it gave no value. In 58 tests of r²SCAN, PBEsol and RPBE on small cells, these settings gave forces within 0.5% of those at 600 eV with the default cores.", "doubts": ["Some of these results are doubtful; see the notes after them."], "charge": {"at_the_core": 1, "in_the_perfect_crystal": 3}, "binding_energy_eV": {"r²SCAN": 4.51, "HSE06": 4.17, "dielectric-dependent r²SCAN hybrid": 4.47}, "by_charge": {"+3": {"r²SCAN at the core": "5 C at 1.90–2.31 Å, 0.0 μB, and metastable, as freeing carriers to a band gains 0.22 eV", "r²SCAN in the perfect crystal": "4 C at 1.89 Å, 0.0 μB"}, "+2": {"r²SCAN at the core": "4 C at 1.86–2.27 Å, 1.0 μB, and metastable, as freeing carriers to a band gains 0.40 eV", "r²SCAN in the perfect crystal": "4 C + 3 Si at 1.89–2.35 Å, 1.0 μB"}, "+1": {"r²SCAN at the core": "4 C + 1 Si at 1.84–2.30 Å, 0.0 μB", "r²SCAN in the perfect crystal": "4 C + 1 Si at 1.89–2.36 Å, 0.0 μB", "binding_eV": {"r²SCAN": 5.43, "HSE06": 5.38}}, "0": {"r²SCAN at the core": "4 C + 1 Si at 1.83–2.21 Å, 1.0 μB", "r²SCAN in the perfect crystal": "5 C + 1 Si at 1.84–2.29 Å, 1.0 μB, and metastable, as freeing carriers to a band gains 0.21 eV"}, "−1": {"r²SCAN at the core": "4 C + 1 Si at 1.83–2.20 Å, 0.0 μB", "r²SCAN in the perfect crystal": "leaves electrons in a band"}, "−2": {"r²SCAN at the core": "leaves electrons in a band", "r²SCAN in the perfect crystal": "not calculated"}}, "charge_levels": {"about": "Transitions between the charges that count, in eV above the perfect crystal's valence edge, so with no shallow, hydrogen-like ones. HSE06 has only the charges that r²SCAN makes stable, or nearly so, in or near its gap, at the core or in the crystal. The core's are given only within the window in which the clean core stays neutral, as judged by the clean array's bands and by opening a bond to trap two carriers.", "r²SCAN": {"crystal's_gap": 2.61, "in_the_perfect_crystal": {"+3/+1": 1.76}, "window": [0.51, 2.07], "at_the_core": {"+1/0": 1.21, "0/−1": 1.33}, "binding_eV_with_the_Fermi_level_at_the_window's_ends": [7.03]}, "HSE06": {"crystal's_gap": 3.14, "in_the_perfect_crystal": {"+3/+1": 2.18}, "window": [0.51, 2.61], "at_the_core": {"+1/−1": 1.9}, "binding_eV_with_the_Fermi_level_at_the_window's_ends": [6.81]}}, "by_place": {"about": "r²SCAN's binding at each unlike place that it relaxed, with the charge +1 there and in the perfect crystal. It leaves out 1 where the defect didn't hold that charge or the other dislocation changed, which may be lower. ", "columns": ["x from the core's middle (Å)", "y", "the clean site's volume (% over the crystal's)", "nearest atoms", "binding (eV)"], "rows": [[2.4, 1.1, 1.1, "4 C + 1 Si at 1.84–2.30 Å", 5.43], [-2.7, 1.2, 3.0, "4 C at 1.84–2.28 Å", 4.79], [-0.2, 1.2, 0.5, "4 C + 1 Si at 1.85–2.27 Å", 4.39]]}, "structures_in_r²SCAN": {"about": "Of the main states. Atoms are given in Å from the guest, with z along the line, and at the core y normal to (0001). The crystal's nearest neighbours are 1.89 Å apart. An interstitial's clean site is the six nearest atoms of the clean cell. A Löwdin charge depends on its basis, and suits only a comparison of the two places.", "clean_core": {"period_ang": 3.08, "in_6.16_ang_of_line": {"rings_of_3_4_5_or_7_atoms": {"5": 2, "7": 6}, "atoms_without_their_four_usual_neighbours": {"C bonded to 1 C and 3 Si": 4}}, "shortest_and_longest_bonds_ang": {"Si–C": [1.82, 1.99], "C–C": [1.72, 1.72]}, "least_and_greatest_bond_angle_deg": [96, 134]}, "at_the_core": {"ang_from_the_core's_middle": 2.7, "side": "away from the extra half-plane (stretched)", "clean_site's_Voronoi_volume_percent_over_the_crystal's": 1.1, "electron's_potential_energy_at_the_clean_site_over_the_far_atoms'_eV": -0.25, "nearest_atoms": "4 C + 1 Si at 1.84–2.30 Å", "host_atoms_that_moved_over_0.3_bonds": 4, "Lowdin_charge_e": 0.89, "moment_added_to_the_cell_muB": 0.0, "charge_correction_eV": 0.07, "atoms": ["Al 0.00 0.00 0.00", "C -1.28 -1.23 -0.52", "C 1.34 -1.14 0.77", "C -1.26 1.35 0.84", "C 1.55 1.35 -0.72", "Si 2.04 -0.60 -0.86", "Si -2.06 -0.60 1.03", "Si 0.74 2.14 0.90", "Si -1.69 -0.50 -2.12", "C -1.26 1.39 -2.22", "C 1.06 -1.25 -2.50", "Si 1.91 -0.45 2.35", "Si -2.19 2.07 -0.74", "Si 0.63 2.00 -2.29", "C 1.66 1.46 2.37", "Si -1.15 -3.05 -0.67", "Si 1.37 -2.99 0.81"]}, "in_the_perfect_crystal": {"nearest_atoms": "4 C at 1.89 Å", "host_atoms_that_moved_over_0.3_bonds": 0, "Lowdin_charge_e": 0.89, "moment_added_to_the_cell_muB": 0.0, "charge_correction_eV": 0.64, "atoms": ["Al 0.00 0.00 0.00", "C -0.89 0.63 -1.54", "C -0.89 0.63 1.54", "C 0.00 -1.89 0.00", "C 1.78 0.63 0.00", "Si 0.97 1.38 1.67", "Si 0.97 1.38 -1.67", "Si -0.97 -1.39 -1.67", "Si -0.97 -1.39 1.67", "Si -1.94 1.38 0.00", "Si 1.94 -1.39 0.00"]}}, "notes_on_the_results": {"doubts": ["With the guest taken out again, the dislocation relaxed up to 0.35 eV below the clean cell in r²SCAN. In every method such a fall is taken off the binding of each state whose core has changed in that way, which for the main one is 0.10 eV in r²SCAN, 0.12 eV in HSE06 and 0.11 eV in the dielectric-dependent r²SCAN hybrid. A state that is only about halfway there is unsure by the whole fall, and a level includes any difference between its two charges' falls.", "Atoms over two bonds from the defect moved by up to 0.6 Å, so the core has shifted or been rebuilt, and the value holds for one defect in each 12 Å of line."]}, "run_times": ["r²SCAN relaxation of the host alone in the dipole's cell, with a search for lower electronic states, in our DFT code (896 atoms): 529 s on 32 vCPUs (AMD EPYC).", "a search of a defect's sites and shapes, with the learned potential PET-MAD, 2 runs (896 atoms): 542 to 626 s each on 16 vCPUs (AMD EPYC).", "r²SCAN relaxation of the defect in the dipole's cell, with a search for lower electronic states, in our DFT code, 37 runs (897 atoms): 35 to 257 s each on one H100.", "relaxations with a learned potential, and not DFT, 20 runs (897 atoms): 14 to 38 s each on one shared H100.", "r²SCAN relaxation of the host after the guest has left, in the dipole's cell, with a search for lower electronic states, in our DFT code, 5 runs (896 atoms): 34 to 43 s each on one H100.", "HSE06 single point of the defect in the dipole's cell, with a search for lower electronic states, in our DFT code, 4 runs (897 atoms): 70 to 117 s each on one H100.", "HSE06 single point of the host alone in the dipole's cell, with a search for lower electronic states, in our DFT code (896 atoms): 61 s on one H200.", "HSE06 single point of the host after the guest has left, in the dipole's cell, with a search for lower electronic states, in our DFT code, 2 runs (896 atoms): 60 to 61 s each on one H100.", "r²SCAN relaxation of carriers that the clean core traps, in the dipole's cell, with a search for lower electronic states, in our DFT code, 2 runs (896 atoms): 3,020 to 3,118 s each on 32 vCPUs (AMD EPYC).", "dielectric-dependent r²SCAN hybrid single point of the defect in the dipole's cell, with a search for lower electronic states, in our DFT code (897 atoms): 84 s on one H100.", "dielectric-dependent r²SCAN hybrid single point of the host alone in the dipole's cell, with a search for lower electronic states, in our DFT code (896 atoms): 83 s on one H100.", "dielectric-dependent r²SCAN hybrid single point of the host after the guest has left, in the dipole's cell, with a search for lower electronic states, in our DFT code (896 atoms): 85 s on one H100.", "r²SCAN relaxation of the host alone in the perfect supercell, with a search for lower electronic states, in our DFT code (896 atoms): 455 s on 32 vCPUs (AMD EPYC).", "r²SCAN relaxation of the defect in the perfect supercell, with a search for lower electronic states, in our DFT code, 24 runs (897 atoms): 32 to 160 s each on one H100.", "HSE06 single point of the defect in the perfect supercell, with a search for lower electronic states, in our DFT code, 3 runs (897 atoms): 63 to 69 s each on one H100.", "HSE06 single point of the host alone in the perfect supercell, with a search for lower electronic states, in our DFT code (896 atoms): 61 s on one H200.", "dielectric-dependent r²SCAN hybrid single point of the defect in the perfect supercell, with a search for lower electronic states, in our DFT code (897 atoms): 84 s on one H100.", "dielectric-dependent r²SCAN hybrid single point of the host alone in the perfect supercell, with a search for lower electronic states, in our DFT code (896 atoms): 88 s on one H100."]}